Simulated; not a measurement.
{"series": "Core levels after adsorption of the compounds MCl4 on TiN(111), with a full layer of O in the places of the next N, and H on one O in three", "what_changes": "the central atom M", "about": "These values are gathered from the members' own records, and the series may have further members that aren't given here. A pair of members is compared in the methods that have both. The methods disagree on it if two put it in opposite orders, each by more than any stated margin, and it's otherwise too close to tell if one is within that margin. Signs are counted likewise. A percentage is null where the mean size is within the margin. Agreement between methods doesn't show that they're right.", "quantities": [{"quantity": "shift of the named atom's line from the free molecule's, in eV", "methods_and_checks": ["Plane-wave PAW DFT in VASP 6.6.1, as the difference of total energies with and without a core hole, corrected on a surface for the hole's periodic images. Each functional takes the same structure, which r²SCAN+rVV10 in our DFT code relaxed, mostly from a learned potential's proposal. Each element's binding energies are tied to one measured line, so the functionals' agreement on their size shows little, and it's their changes between members that test them. The runs have a frozen core, and on our test molecules r²SCAN's 2p shifts of Al, Si, P and S were on average 6 to 7% larger than all-electron PySCF's, by up to 0.6 eV, and some metals' were off by as large a share or more. A small shift whose initial- and final-state parts nearly cancel can be off by a larger one. A member with unlike atoms of an element gives the sort that its note names. Unless the quantity names an element, that atom can be of another element from one member to the next, as the one that binds comes first. Outside metals each face has its own zero, its vacuum level, so a change of binding energy between faces includes that of their potentials, and spectra wouldn't show it as it stands. Members can differ in their site and coverage, and their own records have the known errors."], "members": [{"member": "TiCl4", "note": "2p3/2 of Ti in TiCl4, bonded to 4 Cl, and to O of the surface; counted from free TiCl4's Ti bonded to 4 Cl; its own record has a doubt; its sort is unchecked against measurements. The runs have no spin, and for such a Ti cases with and without spin compare poorly.", "RPBE": -5.24, "PBEsol": -4.99}, {"member": "ZrCl4", "note": "3d5/2 of Zr in ZrCl4, bonded to 4 Cl, and to O of the surface; counted from free ZrCl4's Zr bonded to 4 Cl; its sort is unchecked against measurements", "r²SCAN": -4.23, "RPBE": -4.25, "PBEsol": -4.1}, {"member": "HfCl4", "note": "4f7/2 of Hf in HfCl4, bonded to 4 Cl, and to O of the surface; counted from free HfCl4's Hf bonded to 4 Cl; its sort is unchecked against measurements", "r²SCAN": -3.88, "RPBE": -3.91, "PBEsol": -3.81}]}, {"quantity": "Cl 2p3/2 binding energy from the Fermi level, in eV", "methods_and_checks": ["Plane-wave PAW DFT in VASP 6.6.1, as the difference of total energies with and without a core hole, corrected on a surface for the hole's periodic images. Each functional takes the same structure, which r²SCAN+rVV10 in our DFT code relaxed, mostly from a learned potential's proposal. Each element's binding energies are tied to one measured line, so the functionals' agreement on their size shows little, and it's their changes between members that test them. The runs have a frozen core, and on our test molecules r²SCAN's 2p shifts of Al, Si, P and S were on average 6 to 7% larger than all-electron PySCF's, by up to 0.6 eV, and some metals' were off by as large a share or more. A small shift whose initial- and final-state parts nearly cancel can be off by a larger one. A member with unlike atoms of an element gives the sort that its note names. Unless the quantity names an element, that atom can be of another element from one member to the next, as the one that binds comes first. Outside metals each face has its own zero, its vacuum level, so a change of binding energy between faces includes that of their potentials, and spectra wouldn't show it as it stands. Members can differ in their site and coverage, and their own records have the known errors."], "members": [{"member": "TiCl4", "note": "2p3/2 of Cl in TiCl4, bonded to Ti; its sort is unchecked against measurements", "r²SCAN": 197.91, "RPBE": 197.91, "PBEsol": 197.97}, {"member": "ZrCl4", "note": "2p3/2 of Cl in ZrCl4, bonded to Zr; its sort is unchecked against measurements", "r²SCAN": 198.54, "RPBE": 198.53, "PBEsol": 198.54}, {"member": "HfCl4", "note": "2p3/2 of Cl in HfCl4, bonded to Hf; its sort is unchecked against measurements", "r²SCAN": 198.7, "RPBE": 198.68, "PBEsol": 198.69}], "agreement": {"margin": 0.1, "all methods": {"on_each_member's_sign": {"agree": 3, "disagree": 0}, "on_each_pair's_order": {"agree": 3, "disagree": 0}}, "RPBE against r²SCAN": {"on_each_member's_sign": {"agree": 3, "disagree": 0}, "on_each_pair's_order": {"agree": 3, "disagree": 0}, "mean_difference": -0.01, "mean_absolute_difference_as_percent_of_the_mean_size": 0.0, "mean_absolute_difference_in_changes_between_members_as_percent_of_their_mean_size": 2.5}, "PBEsol against r²SCAN": {"on_each_member's_sign": {"agree": 3, "disagree": 0}, "on_each_pair's_order": {"agree": 3, "disagree": 0}, "mean_difference": 0.0167, "mean_absolute_difference_as_percent_of_the_mean_size": 0.0, "mean_absolute_difference_in_changes_between_members_as_percent_of_their_mean_size": 8.9}}}]}